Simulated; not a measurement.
{"material": "amorphous Co₆₀Ti₁₉B₁₄Si₇", "nominal_atomic_percent": {"B": 14.0, "Co": 60.0, "Si": 7.0, "Ti": 19.0}, "how_its_cells_were_made": "The learned potential PET-OMat-S 1.0 cooled 4 melts of about 100 atoms (starting temperature 2700 to 2900 K) at 74 to 80 K/ps, with its pressure corrected to DFT's, to 45% of their starting temperature, and then to 300 K in a few ps. VASP, in r²SCAN at one k-point, with collinear spin from a ferromagnetic start, then relaxed each glass's atoms and volume at 0 K. So fast a quench leaves more disorder than a real glass has, and the composition may really crystallise or unmix.", "cell": "Number 2 of 4. One cell's values scatter about the glass's.", "atoms_in_the_cell": {"B": 14, "Co": 60, "Si": 7, "Ti": 19}, "structure": {"method": "A learned potential's quench, relaxed in r²SCAN by VASP.", "cubic_cell_side_angstrom": 10.325, "positions_angstrom": {"B": [[9.63, 7.87, 3.78], [9.11, 3.09, 3.14], [7.57, 8.7, 1.8], [2.77, 6.61, 3.44], [10.2, 6.48, 1.09], [8.8, 3.02, 8.3], [8.87, 0.29, 6.57], [10.01, 1.71, 6.84], [2.23, 5.12, 4.33], [4.08, 9.62, 4.05], [2.36, 2.62, 9.66], [4.62, 2.17, 2.22], [2.05, 9.55, 1.03], [5.81, 9.32, 4.38]], "Co": [[7.94, 3.92, 4.52], [0.3, 8.58, 1.6], [4.06, 8.96, 0.53], [0.69, 6.55, 2.99], [5.52, 2.52, 7.76], [7.98, 2.06, 6.7], [7.36, 0.01, 5.17], [0.84, 8.13, 7.46], [6.98, 3.82, 9.33], [5.23, 0.84, 0.85], [6.53, 7.23, 0.93], [2.75, 2.62, 1.28], [1.03, 0.45, 2.46], [2.51, 0.43, 4.76], [0.84, 9.07, 4.22], [8.91, 10.0, 0.47], [2.91, 0.65, 10.19], [8.85, 6.06, 4.44], [9.08, 8.71, 5.53], [6.98, 0.0, 7.69], [0.6, 2.98, 2.11], [5.35, 0.88, 3.62], [4.88, 8.71, 8.07], [5.59, 3.38, 3.73], [4.55, 6.98, 9.7], [8.68, 7.13, 2.25], [0.4, 4.2, 4.1], [0.4, 7.04, 9.53], [8.71, 7.76, 10.31], [6.71, 8.21, 6.28], [3.53, 2.13, 6.31], [2.25, 4.85, 2.29], [2.68, 8.7, 8.95], [8.67, 6.61, 6.81], [5.75, 5.13, 0.38], [0.45, 5.72, 7.66], [8.97, 9.68, 3.05], [2.72, 8.55, 2.89], [0.55, 10.15, 6.39], [9.33, 4.8, 2.2], [5.01, 4.89, 8.44], [9.1, 1.55, 1.84], [4.34, 6.75, 1.89], [4.63, 2.83, 10.0], [8.95, 5.01, 8.69], [6.44, 5.94, 5.22], [4.28, 5.29, 3.83], [9.15, 3.15, 0.0], [0.66, 3.05, 8.29], [7.59, 1.78, 3.72], [1.9, 4.39, 6.22], [3.12, 6.44, 5.54], [7.3, 8.07, 3.94], [0.64, 9.45, 9.68], [4.77, 7.63, 4.32], [3.37, 0.46, 2.34], [5.49, 9.0, 2.35], [6.03, 2.22, 5.54], [3.33, 4.88, 10.29], [9.42, 0.95, 8.56]], "Si": [[8.09, 5.42, 0.49], [7.11, 0.41, 1.93], [3.09, 3.59, 8.07], [5.0, 6.75, 6.85], [4.77, 0.56, 8.85], [4.42, 4.21, 1.88], [1.35, 2.27, 5.81]], "Ti": [[2.92, 8.63, 6.09], [6.94, 3.1, 1.65], [2.73, 6.25, 8.06], [6.9, 6.63, 8.74], [4.95, 0.17, 6.16], [0.89, 4.56, 10.31], [4.43, 4.35, 5.99], [9.81, 1.27, 4.47], [2.11, 0.87, 7.92], [6.5, 9.24, 10.02], [0.72, 6.65, 5.47], [9.72, 3.99, 6.29], [2.21, 7.09, 0.78], [2.92, 2.81, 3.79], [8.87, 8.83, 8.1], [0.61, 1.43, 0.13], [7.09, 4.4, 6.95], [6.65, 5.69, 2.88], [7.23, 1.53, 9.59]]}}, "density": {"method": "The volume that VASP's r²SCAN gave after the learned potential's quench.", "known_error": "Against 31 measured amorphous metals it was 3% high on average, and its root-mean-square error in a change was 9%.", "g_per_cm3": 7.23}}